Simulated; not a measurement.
{"material": "amorphous In₅₀Sn₅₀ oxide", "nominal_atomic_percent": {"In": 18.18, "O": 63.64, "Sn": 18.18}, "how_its_cells_were_made": "The learned potential PET-MAD-S 1.6 cooled 6 melts of about 99 atoms (starting temperature 3500 to 3900 K) at 76 to 690 K/ps, with its pressure corrected to DFT's, to 45% of their starting temperature, and then to 300 K in a few ps. VASP, in r²SCAN+rVV10 without spin, then relaxed each glass's atoms and volume at 0 K. Springs kept the hot anions from pairing. So fast a quench leaves more disorder than a real glass has, and the composition may really crystallise or unmix.", "cell": "Number 6 of 6. One cell's values scatter about the glass's.", "atoms_in_the_cell": {"In": 18, "O": 63, "Sn": 18}, "structure": {"method": "A learned potential's quench, last relaxed in r²SCAN+rVV10 by our DFT code.", "cubic_cell_side_angstrom": 10.856, "positions_angstrom": {"In": [[3.28, 7.05, 3.55], [4.83, 1.23, 7.79], [10.47, 2.37, 4.15], [9.18, 10.02, 5.1], [6.96, 9.51, 2.51], [6.54, 4.19, 8.0], [1.59, 8.07, 6.52], [4.31, 1.09, 3.96], [7.8, 5.26, 1.82], [1.58, 9.71, 2.92], [7.07, 3.61, 5.13], [7.16, 6.98, 5.07], [9.2, 1.83, 7.94], [1.29, 5.74, 8.75], [5.01, 4.1, 2.69], [0.43, 4.89, 1.44], [4.36, 6.12, 6.51], [9.09, 7.66, 8.2]], "O": [[10.79, 6.66, 7.29], [2.61, 4.19, 9.25], [8.01, 3.21, 9.3], [1.46, 10.08, 7.33], [6.03, 0.82, 1.39], [5.65, 10.26, 7.09], [6.84, 5.62, 10.56], [10.72, 8.58, 5.41], [7.92, 0.68, 9.19], [1.02, 3.54, 3.0], [3.75, 5.14, 4.26], [5.38, 3.12, 9.64], [5.4, 0.47, 9.71], [0.44, 0.78, 2.2], [9.35, 4.34, 0.78], [0.1, 3.94, 5.53], [6.65, 5.25, 3.51], [3.55, 0.31, 5.75], [5.11, 7.52, 4.79], [6.31, 5.34, 6.12], [7.17, 8.44, 9.18], [8.64, 3.1, 3.63], [8.27, 8.35, 3.9], [5.45, 10.15, 3.99], [2.84, 1.47, 8.12], [3.11, 0.15, 2.27], [8.45, 0.39, 6.59], [2.82, 9.73, 10.34], [8.6, 1.65, 0.84], [7.51, 7.47, 1.45], [4.33, 6.97, 10.38], [3.9, 4.93, 1.2], [2.67, 8.11, 1.94], [7.93, 8.5, 6.58], [2.62, 8.81, 4.58], [9.53, 6.9, 10.2], [4.96, 5.47, 8.38], [8.55, 3.38, 6.6], [1.23, 6.22, 3.96], [3.05, 1.62, 0.06], [1.38, 6.16, 0.1], [5.97, 2.39, 3.87], [10.49, 4.41, 8.72], [8.59, 9.74, 0.94], [0.34, 0.75, 9.99], [8.24, 5.7, 8.03], [1.65, 7.84, 8.95], [3.57, 2.63, 2.82], [8.24, 0.19, 3.41], [9.06, 5.96, 5.12], [2.43, 2.57, 5.31], [9.82, 6.32, 2.26], [3.68, 8.08, 6.96], [6.69, 3.36, 1.37], [5.89, 2.64, 6.76], [2.29, 5.66, 6.59], [0.4, 2.06, 7.76], [0.94, 3.09, 0.38], [9.77, 9.55, 8.56], [0.27, 9.22, 0.26], [0.2, 0.63, 5.05], [10.64, 8.72, 2.72], [5.42, 9.12, 0.97]], "Sn": [[4.28, 10.8, 0.44], [9.6, 8.0, 1.03], [6.8, 1.89, 10.5], [4.37, 4.8, 10.16], [0.83, 9.76, 9.19], [4.51, 9.34, 5.62], [1.69, 1.07, 6.45], [1.66, 2.38, 9.47], [9.78, 4.95, 6.76], [2.56, 7.79, 10.85], [10.25, 7.21, 4.05], [2.03, 2.05, 1.75], [7.47, 1.84, 2.56], [10.01, 0.25, 0.7], [1.93, 4.46, 4.9], [8.85, 4.98, 9.86], [6.24, 7.61, 10.69], [7.46, 10.03, 7.92]]}}, "density": {"method": "The volume that VASP's r²SCAN+rVV10 gave after the learned potential's quench.", "known_error": "It was 4% from the measured density (root mean square) in 45 oxide glasses and dense films.", "g_per_cm3": 6.76}, "thermal_conductivity": {"method": "Calculated by the harmonic theory of Allen and Feldman, in r²SCAN+rVV10 without spin, by our plane-wave PAW DFT code. That relaxed the cell's atoms again at its volume, to 0.003 eV/Å, and found its force constants by perturbation theory, at 500 eV and Γ. They were interpolated to 4×4×4 wavevectors, with the long-ranged forces of the Born charges. A mode's diffusivity sums its couplings to the others by the heat flux, and we gave that sum's delta function a Gaussian's standard deviation of 1 meV, which is four spacings of the lower half of the modes. The modes have Bose–Einstein statistics, and the structure is frozen at every temperature. Anharmonicity, the long free paths of sound waves, any electrons' heat and a film's interfaces are left out.", "known_error": "It usually reads low, and it failed its check on films. For about 55 bulk oxide glasses at room temperature, it gave a median 0.8 of the measured value, and 0.65 to 1.1 for eight in ten. About a quarter of those were measured as diffusivities, which we multiplied by our own heat capacities. For 19 oxide and nitride films the median was 0.8 too, but that range was 0.5 to 1.6, and it predicted the changes between one laboratory's films no better than assuming none. In–Zn and In–Ga–Zn oxides read 0.45 to 0.75, and no oxide of Hf or Zr could be checked. Other temperatures are nearly unchecked, and the cold values can be much lower still, as Si₃N₄'s was at 100 K.", "at_300_k_w_per_m_k": 0.815, "along_x_y_and_z_at_300_k_w_per_m_k": [0.788, 0.834, 0.823], "by_temperature_w_per_m_k": {"100 K": 0.446, "150 K": 0.591, "200 K": 0.693, "250 K": 0.765, "300 K": 0.815, "400 K": 0.876, "500 K": 0.91, "600 K": 0.93}}, "dielectric_response": {"method": "Perturbation theory in r²SCAN+rVV10 by our DFT code, on a shifted 2×2×2 mesh, with the ions' part from the harmonic modes at Γ. One soft mode can dominate that part in a cell.", "known_error": "These weren't themselves checked against measurements. In 356 oxide cells both constants were a median 2% above those of a method in VASP, whose static constant erred by about 25% against measured oxides. That one was 1.6 to 1.8 times too high for five of nine films with much La or Zr, and only 0.4 to 0.6 of the four highest measured constants, those of Nb₂O₅, SrTa₂O₆, LaLuO₃ and a bismuth borate.", "electronic_dielectric_constant": 4.41, "static_dielectric_constant": 16.6, "mean_born_charges_e": {"In": 3.36, "O": -2.13, "Sn": 4.1}}, "notes_on_the_results": {"remarks": ["2 of the 6 melts showed Bragg peaks at first, and ended amorphous only when cooled again, faster."]}, "run_times": ["r²SCAN+rVV10 relaxation, perturbation theory with a field and Allen–Feldman sums in our DFT code (99 atoms): 869 s on 16 vCPUs (AMD EPYC)."]}